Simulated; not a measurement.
{"what": "The least recoil energy that knocks CH₃ off a surface, as in sputtering and in the ion step of plasma atomic layer etching", "surface": "amorphous SiO₂ with 2.1 OSiMe₃ and 2.1 OH per nm²", "kick": "It's given to the group CH₃, led by its C, along the outward normal. All its atoms get the same velocity, whereas a real collision usually hits one. Of a recoil of the C alone, only 80% would be the motion of the group as a whole, so its threshold could be quite different.", "series": "Other records change the material, its ending, the modifier, its coverage, the kicked atoms or the angle.", "method": "Born–Oppenheimer molecular dynamics in plane-wave PAW DFT, with r²SCAN in VASP, a cutoff of 400 eV and no dipole correction. It has Γ alone, Gaussian smearing of 0.08 eV, whose free energy it follows, and the PAW files C, H, O and Si.", "search": "The kicked atoms are given one common velocity, and the rest start still, at 0 K. Velocity Verlet moves them on VASP's forces, with no thermostat and a time step that keeps each move under about 0.1 Å. As bonds stretch, the electrons are solved again from spin-polarised starts, and a lower state is taken. A trial near the threshold then goes back to about where that state became the lower. The energy that it still gains is added to the outward motion of the kicked atoms and their ligands. A trial ends once the leading atom has turned back, or has come clear, with whatever it carries, by 2.5 Å more than the covalent radii's sum and at least 4 Å, or by 0.8 Å less once it's over the whole slab and pulled by under 0.2 eV/Å. One that does neither in 1.6 ps or 700 steps, or that nears the slab's next image, counts as not leaving. One that is clear counts as leaving if it has energy to spare. That is its kinetic energy along the normal, less the binding that remains and the numerical drift of the total energy, of which a hot molecule, or one with atoms that weren't kicked, is charged only its rise's share. The binding comes from the slab and the fragment calculated apart, each neutral and as it stands. Kicks are tried until one that takes it off and one that doesn't lie within 6%. That assumes that a stronger kick never does less, which can fail where the atom runs into others or can take them with it. Where that seemed likely, a weaker kick was tried too.", "limits": "This is one site and one direction, and counts only the first flight. What leaves is taken to be neutral, and the electrons stay in their lowest state that was found. Their total spin is free to change, which a real flight may be too quick for, and would then cost more. There are no vibrations, which would spread the threshold, and no spin–orbit coupling, which would lower it for a heavy open-shell atom. It isn't the ion energy at which sputtering begins, since an ion passes on only part of its energy, and that has to be turned outwards.", "check_against_measurements": "Three thresholds in r²SCAN were checked against electron-beam damage. A threshold's largest part is the energy to free an atom, which was checked by 24 elements' cohesive energies, without zero-point or spin–orbit terms. In r²SCAN those are a mean of 0.36 eV (6%) off, and the differences between elements 0.51 eV (25%), of which 94% have the right sign. The three thresholds meet the marks that were set beforehand, and those differences miss theirs, of 20%. Neither check has a surface of this sort, so it's unchecked.", "slab": "C₉H₃₆O₆₀Si₃₂, over 145 Å². The slab was cut from a glass that the learned potential PET-MAD-S 1.6 quenched from the melt, and that r²SCAN+rVV10 relaxed to zero stress. Its lower part is held, and the cut bonds there are capped with H or OH. That potential chose which silanols to condense, and annealed the top, and r²SCAN+rVV10 then chose among several forms. SiMe₃ took the place of H in half of the silanols. This is one patch of 1.5 nm² of one glass, whose sites differ from each other and from other patches'. It has strained small rings, and hollows about 5 Å deep. Its lattice is r²SCAN+rVV10's, from our DFT code. Its free atoms were relaxed in r²SCAN in VASP, to a largest force of 0.04 eV/Å.", "threshold_in_r²SCAN": {"eV": 4.83, "between_eV": [4.703, 4.962], "found": "as the middle of those two kicks, to within 2.7%", "the_C_leaves_just_above_it_as": "CH₃", "ratio_to_the_frozen_removal_energy": 1.13}, "the_kicked_atoms": {"about": "In r²SCAN, before the kick. Bonds are judged by distance, up to 1.25 times the covalent radii's sum, but none is counted between a compound's cations, and only one for an H on a non-metal. Bader's charges scatter by about 0.1 e between like atoms.", "kicked_mass_Da": 15.0, "depth_of_the_C_under_the_highest_atom_Å": 0.92, "bonds_to_the_rest_Å": {"C–Si": [1.86]}, "bonds_within_the_group_Å": {"C–H": [1.09, 1.09, 1.1]}, "Bader_charges_e": {"the_kicked_C": -0.81, "the_whole_group": -0.68, "mean_of_the_atoms_that_hold_it": {"Si": 2.89}}, "the_slab's_gap_on_these_k_points_eV": 5.7}, "frozen_removal_energy": {"about": "The energy to take the kicked atoms far away with every atom frozen, theirs and the slab's, as single points on the r²SCAN structure. The slab and the free atoms are each neutral, and each the lowest that a few starting spins led to. The other methods start from r²SCAN's electronic states, and only rVV10 has long-range dispersion. Nothing relaxes, so it's more than a desorption energy.", "eV": {"r²SCAN": 4.29, "r²SCAN+rVV10": 4.38, "PBEsol": 4.6, "RPBE": 4.02, "HSE06": 4.38}, "the_methods": "agree that it costs energy", "spread_eV": 0.58, "spread_%_of_r²SCAN's": 13.5, "moments_in_r²SCAN_μB": {"free CH₃": 1, "the slab that is left": 1.0}}, "trials_in_r²SCAN": [{"kick_eV": 3.998, "outcome": "the C turned back", "after_fs": 55, "steps_calculated": 39, "highest_rise_of_the_group's_centre_Å": 1.6, "drift_of_the_total_energy_%_of_the_kick": 1.1}, {"kick_eV": 4.703, "outcome": "the C turned back", "after_fs": 105, "steps_calculated": 80, "highest_rise_of_the_group's_centre_Å": 2.21, "gained_by_changes_of_spin_state_eV": 0.03, "drift_of_the_total_energy_%_of_the_kick": 1.1}, {"kick_eV": 4.962, "outcome": "CH₃ leaves", "after_fs": 78, "steps_calculated": 69, "highest_rise_of_the_group's_centre_Å": 2.76, "kinetic_energy_along_the_normal_eV": 0.19, "binding_that_remains_eV": 0.1, "spare_eV": 0.05, "gained_by_changes_of_spin_state_eV": 0.02, "drift_of_the_total_energy_%_of_the_kick": 0.8}, {"kick_eV": 6.305, "outcome": "CH₃ leaves", "after_fs": 41, "steps_calculated": 36, "highest_rise_of_the_group's_centre_Å": 2.56, "kinetic_energy_along_the_normal_eV": 1.81, "binding_that_remains_eV": 0.1, "spare_eV": 1.67, "gained_by_changes_of_spin_state_eV": 0.23, "drift_of_the_total_energy_%_of_the_kick": 0.6}], "the_slowest_flight_that_left": {"about": "In r²SCAN, after the kick of 4.962 eV. The rise, the kinetic energy and the pull are along the normal, for the centre of mass of the kicked atoms with any ligands that hung on them, less any that have broken away. Their moment is that within the PAW spheres, which hold only part of it.", "columns": ["fs", "rise_Å", "kinetic_energy_eV", "the_cell's_potential_energy_eV", "pull_back_eV_per_Å", "moment_μB"], "rows": [[6.7, 0.51, 3.99, 0.93, 2.94, 0.0], [14.48, 1.01, 2.49, 2.13, 2.86, 0.0], [25.83, 1.55, 1.15, 3.2, 2.16, 0.0], [40.74, 2.02, 0.54, 3.8, 0.83, 0.37], [63.24, 2.51, 0.26, 4.02, 0.38, 0.42]], "hardest_pull_eV_per_Å": 3.06, "at_a_rise_of_Å": 0.67, "as_CH₃_comes_clear": {"angle_from_the_normal_deg": 51, "kinetic_energy_of_its_sideways_motion_eV": 0.28, "kinetic_energy_of_its_rotation_and_vibration_eV": 0.01, "kinetic_energy_of_the_slab_eV": 0.46, "largest_move_of_an_atom_of_the_slab_Å": 0.68}}, "tests_of_the_method": {"The frozen removal energy in r²SCAN on a shifted 2×2 mesh": {"eV": 4.29, "difference_eV": 0.0, "difference_%": 0.0}}, "structure": {"about": "In Å, with atoms counted from 0.", "cell": [[12.048, 0.0, 0.0], [-0.184, 12.041, 0.0], [0.0, 0.0, 27.5]], "symbols": ["O", "Si", "Si", "Si", "O", "Si", "O", "O", "O", "O", "O", "O", "O", "O", "O", "O", "Si", "Si", "Si", "Si", "Si", "Si", "O", "Si", "O", "O", "O", "O", "O", "O", "O", "O", "O", "Si", "O", "O", "Si", "O", "O", "O", "Si", "O", "Si", "O", "Si", "Si", "Si", "Si", "O", "O", "O", "Si", "O", "O", "O", "O", "Si", "O", "O", "O", "O", "Si", "O", "O", "O", "O", "Si", "O", "Si", "O", "Si", "Si", "O", "Si", "Si", "O", "O", "O", "Si", "O", "H", "H", "O", "O", "H", "H", "H", "H", "O", "O", "H", "O", "H", "O", "H", "O", "Si", "C", "H", "H", "H", "C", "H", "H", "H", "C", "H", "H", "H", "O", "Si", "C", "H", "H", "H", "C", "H", "H", "H", "C", "H", "H", "H", "O", "Si", "C", "H", "H", "H", "C", "H", "H", "H", "C", "H", "H", "H"], "positions": [[8.161, 3.645, 3.092], [6.606, 3.958, 3.436], [6.571, 8.685, 3.449], [0.771, 0.764, 3.654], [7.192, 10.182, 3.744], [9.444, 3.98, 4.027], [5.076, 8.57, 4.086], [7.549, 7.546, 4.092], [5.941, 2.668, 4.148], [2.237, 0.405, 4.21], [6.488, 5.182, 4.481], [9.145, 0.083, 4.704], [11.695, 0.874, 4.784], [9.067, 5.368, 4.81], [3.884, 10.753, 4.875], [9.703, 2.679, 4.951], [7.654, 6.183, 4.968], [7.948, 10.878, 5.0], [10.2, 1.178, 5.301], [4.285, 9.267, 5.312], [3.005, 4.293, 5.33], [3.326, 0.06, 5.346], [8.806, 9.659, 5.647], [5.364, 2.515, 5.668], [4.468, 1.167, 5.663], [2.974, 5.887, 5.467], [2.968, 8.441, 5.835], [4.383, 3.751, 5.983], [1.806, 3.582, 6.162], [6.863, 11.426, 6.101], [7.329, 6.425, 6.535], [5.329, 9.28, 6.562], [2.308, 11.819, 6.685], [2.832, 7.022, 6.576], [6.534, 2.609, 6.806], [10.338, 1.096, 6.908], [9.202, 9.463, 7.211], [4.128, 7.025, 7.569], [10.677, 10.014, 7.491], [11.737, 3.251, 7.582], [1.306, 3.308, 7.683], [9.01, 7.953, 7.716], [7.097, 11.47, 7.705], [9.04, 3.155, 7.819], [4.963, 8.39, 7.91], [7.667, 7.07, 7.973], [10.458, 2.343, 7.952], [7.597, 2.425, 8.021], [1.396, 6.796, 7.3], [7.928, 0.845, 8.085], [8.172, 10.343, 8.1], [2.01, 0.283, 8.143], [1.971, 1.916, 8.229], [0.325, 11.809, 8.38], [6.407, 7.977, 8.496], [1.709, 4.577, 8.643], [11.401, 10.607, 8.808], [5.852, 11.258, 8.715], [3.968, 9.239, 8.856], [7.955, 6.023, 9.153], [2.766, 11.611, 9.263], [1.172, 6.119, 8.768], [7.075, 2.756, 9.524], [0.22, 9.361, 9.361], [10.735, 1.807, 9.445], [10.307, 11.247, 9.851], [3.362, 10.263, 9.955], [11.721, 6.121, 9.387], [5.955, 11.206, 10.362], [9.729, 7.042, 10.825], [10.294, 0.701, 10.534], [8.304, 6.256, 10.742], [2.268, 9.508, 10.889], [7.331, 1.849, 10.869], [1.142, 8.479, 10.366], [4.566, 10.651, 10.947], [6.239, 0.666, 10.917], [8.762, 1.087, 10.923], [11.256, 6.546, 10.914], [0.111, 7.829, 11.424], [5.891, 4.253, 2.189], [6.495, 8.504, 2.0], [0.771, 2.226, 2.933], [0.269, 11.59, 2.618], [10.634, 4.226, 3.212], [2.94, 4.14, 3.884], [1.397, 2.37, 2.221], [11.44, 11.547, 2.236], [1.944, 7.193, 9.733], [7.14, 10.203, 10.846], [7.972, 10.212, 10.352], [7.147, 7.112, 11.484], [6.997, 8.045, 11.272], [8.572, 4.865, 11.476], [7.928, 4.2, 11.769], [11.531, 5.334, 11.911], [11.861, 4.924, 13.481], [10.252, 4.533, 14.323], [9.594, 5.409, 14.312], [9.726, 3.726, 13.807], [10.402, 4.236, 15.366], [0.949, 3.457, 13.39], [0.497, 2.656, 12.798], [1.891, 3.732, 12.905], [1.186, 3.06, 14.382], [0.66, 6.353, 14.326], [0.023, 7.243, 14.346], [0.91, 6.096, 15.361], [1.589, 6.627, 13.816], [11.191, 0.742, 11.861], [11.102, 11.896, 13.278], [0.847, 11.552, 13.61], [0.961, 11.005, 14.553], [1.299, 10.943, 12.823], [1.61, 0.436, 13.692], [10.526, 0.854, 14.651], [10.505, 0.264, 15.574], [11.077, 1.775, 14.855], [9.494, 1.128, 14.411], [10.132, 10.321, 13.073], [10.539, 9.671, 12.293], [10.142, 9.751, 14.009], [9.082, 10.522, 12.832], [7.06, 2.794, 12.153], [5.643, 3.378, 12.88], [6.197, 4.641, 14.12], [6.657, 5.506, 13.634], [5.338, 5.007, 14.693], [6.917, 4.222, 14.83], [4.629, 4.153, 11.528], [5.223, 4.882, 10.966], [4.252, 3.41, 10.818], [3.766, 4.692, 11.932], [4.768, 1.953, 13.686], [3.874, 2.307, 14.211], [4.45, 1.208, 12.951], [5.407, 1.451, 14.42]], "held_atoms": [0, 1, 2, 3, 4, 5, 6, 7, 8, 9, 10, 11, 12, 13, 14, 15, 16, 17, 18, 19, 21, 22, 26, 29, 31, 32, 80, 81, 82, 83, 84, 85, 86, 87], "kicked_atoms": [115, 116, 117, 118], "direction_of_the_kick": [0, 0, 1], "moves_of_over_0.2_Å_by_the_end_of_the_trial_at_4.962_eV": {"O 65": [0.15, 0.03, 0.21], "O 109": [-0.26, 0.11, 0.31], "Si 110": [-0.16, 0.23, 0.38], "C 111": [-0.13, 0.24, 0.28], "H 112": [-0.06, 0.18, 0.23], "H 113": [-0.21, 0.28, 0.2], "H 114": [-0.13, 0.23, 0.27], "C 115": [0.73, -0.88, 2.8], "H 116": [0.98, -1.34, 1.96], "H 117": [0.98, -1.07, 2.65], "H 118": [0.74, -0.82, 3.09], "C 119": [-0.2, 0.22, 0.59], "H 120": [-0.22, 0.22, 0.57], "H 121": [-0.14, 0.25, 0.6], "H 122": [-0.21, 0.19, 0.62]}}, "run_times": ["r²SCAN relaxation in VASP (137 atoms): 1,265 s on 32 vCPUs (AMD EPYC).", "single point in VASP (r²SCAN), 6 runs (133 to 137 atoms): 62 to 448 s each on 32 vCPUs (AMD EPYC, Intel Xeon).", "single points of a free atom or molecule in VASP, in several spin states (r²SCAN), 3 runs (4 atoms): 40 to 105 s each on 16 vCPUs (AMD EPYC, Intel Xeon).", "a leg of a r²SCAN trajectory in VASP, 10 runs (137 atoms): 688 to 4,697 s each on 32 vCPUs (AMD EPYC, Intel Xeon).", "single points in VASP (r²SCAN, r²SCAN+rVV10, PBEsol, RPBE), 2 runs (133 to 137 atoms): 151 to 228 s each on 32 vCPUs (AMD EPYC).", "single points of a free atom or molecule in VASP, in several spin states (r²SCAN, r²SCAN+rVV10, PBEsol, RPBE) (4 atoms): 79 s on 16 vCPUs (AMD EPYC).", "r²SCAN single point in VASP, with Bader's charges by critic2 (137 atoms): 113 s on 32 vCPUs (AMD EPYC).", "single points in VASP (r²SCAN, HSE06), 2 runs (133 to 137 atoms): 504 to 906 s each on 32 vCPUs (AMD EPYC).", "single points of a free atom or molecule in VASP, in several spin states (r²SCAN, HSE06) (4 atoms): 94 s on 16 vCPUs (AMD EPYC)."]}